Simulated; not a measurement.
{"formula": "Cs4CePm3S8", "space_group": "R-3m", "property": "magnetic ground state among collinear orders", "method": {"name": "r²SCAN+rVV10", "program": "our DFT code", "known_error": "On compounds of Ce, Yb and the actinides in our tests, it told rightly whether a magnet has a net moment or is an antiferromagnet in 29 of 41, and gave moments to 30 of 43 that have no magnetic order. Its competing phases and elements may have used any of our builds. Put on one zero, their energies agreed within 0.13 meV per atom in nine of ten, but about one magnetic run in fifty ended in another state."}, "notes": ["The moments are spins alone, and a site's is that within a sphere whose radius is about 0.4 of its atom's shortest bond.", "Pm is calculated as trivalent, with its 4f electrons held in the core, so their moment and levels are left out. Its PAW file is pslibrary's, regenerated with an added f projector that was set by agreement with VASP.", "r²SCAN leaves the 4f electron of trivalent Ce at the Fermi level, which can make an insulator a metal. A partly filled 4f shell has several states in r²SCAN, and a calculation can end in one that is up to 0.1 eV per atom above the lowest.", "Beside the open 4f shell of trivalent Ce, Eu or Yb, the gap in r²SCAN+rVV10 usually opens at the 4f levels, and was 4 to 8 times too narrow in our tests on five oxides.", "The moment on Ce is the spin alone, without the orbital moment, which opposes the spin and is usually larger."], "caution": "Some of these results are doubtful; see the notes after them.", "structure": {"cell": {"a": 8.392, "c": 24.12}, "sites": [["Cs", "3a", 0, 0, 0], ["Cs", "9e", 0.5, 0, 0], ["Ce", "3b", 0, 0, 0.5], ["Pm", "9d", 0.5, 0, 0.5], ["S", "6c", 0, 0, 0.2291], ["S", "18h", 0.1652, 0.8348, 0.1041]], "relaxed_in": "r²SCAN+rVV10", "starting_structure": "a calculated one from the Alexandria database"}, "values": {"magnetic_order_without_the_4f_moments_of_Pm": "ferromagnetic", "kind_of_order_is_decided_in_this_method": false, "net_moment_without_the_4f_moments_of_Pm_μB_per_formula_unit": 1.0, "magnetisation_without_the_4f_moments_of_Pm_T": 0.024, "site_moments_without_the_4f_moments_of_Pm_μB": {"Ce": 0.99}, "list_of_orders": [{"order": "spins opposed in 2/3 of the Ce–Ce pairs at 8.39 Å and 1/3 at 9.39 Å", "energy_meV_per_magnetic_atom": -1.1}, {"order": "spins opposed in none of the Ce–Ce pairs at 8.39 Å and all at 9.39 Å", "energy_meV_per_magnetic_atom": -1.0}, {"order": "spins opposed in 2/3 of the Ce–Ce pairs at 8.39 Å and 2/3 at 9.39 Å", "energy_meV_per_magnetic_atom": -0.3}, {"order": "parallel spins", "energy_meV_per_magnetic_atom": 0}]}, "ground_state": {"method": "r²SCAN+rVV10", "program": "our DFT code", "energy_above_hull_meV_per_atom": 3}, "notes_on_the_results": {"notes": ["By their coarse meshes of k-points, the list's energies can be several meV off.", "The magnetic order is undecided, since the lowest states are too close to rank with confidence. One of them has opposed spins and no net moment, and the values are for another. The spins lie 8.4 Å or more apart and hardly couple, so they would be paramagnetic at all but the lowest temperatures.", "This is the lowest state found from five collinear starts. The list's distances and energies, per Ce, are from rougher runs with fewer k-points, on the structure relaxed from parallel spins. With the full k-points, and relaxed only where that promised a gain, the best other state lies within 0.1 meV per Ce of it. The list leaves out the state without moments, which lies at +638."]}}